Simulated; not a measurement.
{"formula": "Rb2PdSe2", "space_group": "Immm", "property": "band gap under pressure", "method": {"name": "r²SCAN+rVV10, from cells of slightly less and more volume with the shape and atoms relaxed, at 0 K", "program": "dft", "known_error": "In our tests of r²SCAN on nine mostly stiff crystals without moments, the gap's dE/d ln V was on average 1.0 eV from the measured one and its dE/dP 7 meV per GPa, though a soft crystal's error per GPa can be many times that."}, "notes": ["The remaining notes are on the crystal's structure and ground state.", "The gap in r²SCAN+rVV10 is typically 20 to 30% too narrow, by our tests."], "caution": "Some of these results are doubtful; see the notes after them.", "structure": {"cell": {"a": 3.786, "b": 7.589, "c": 10.032}, "sites": [["Rb", "4i", 0, 0, 0.3054], ["Pd", "2b", 0, 0.5, 0.5], ["Se", "4g", 0, 0.2147, 0]], "relaxed_in": "r²SCAN+rVV10", "starting_structure": "a calculated one from the Materials Project"}, "values": {"gap_slope_with_pressure_meV_per_GPa": 7.2, "gap_slope_with_log_volume_eV": -0.23, "least_direct_gap_slope_with_log_volume_eV": -0.91, "hydrostatic_bulk_modulus_GPa": 31.8}, "ground_state": {"method": "r²SCAN+rVV10", "program": "dft", "energy_above_hull_meV_per_atom": 0, "band_gap_eV": 1.12, "magnetic_order": "none"}, "notes_on_the_results": {"notes": ["With 2% less and more volume (steps of 0.02 in ln V), and the shape and atoms relaxed, the pressure changes by +0.67 and −0.61 GPa, which is a bulk modulus of 31.8 GPa. Each 1% of volume changes a by 0.19%, b by 0.40% and c by 0.41%.", "The r²SCAN+rVV10 gap changes by +4 meV when squeezed and by −5 meV when stretched, so dE/d ln V is −0.23 eV and dE/dP is 7.2 meV per GPa.", "The least direct gap changes by +18 meV when squeezed and by −18 meV when stretched, so its dE/d ln V is −0.91 eV and its dE/dP is 28.6 meV per GPa.", "A slope of under 1 eV in the volume is within the method's error, so even its sign is unsure.", "The remaining notes are on the crystal's structure and ground state.", "Learned potentials relaxed some other structures of this formula and put them higher, and DFT didn't calculate them, so one may still be lower."]}, "run_times": {"this_property": ["r²SCAN+rVV10 relaxation in a fixed cell, 6 runs (5 atoms, 288 k-points): from 7 s (1 step) to 12 s (4 steps) on 16 vCPUs (AMD EPYC), summing to 54 s.", "r²SCAN+rVV10 single point with band energies, 3 runs (5 atoms, 72 k-points, bands at 60 k-points): 9 to 10 s each on 4 vCPUs (AMD EPYC), summing to 29 s.", "Together these used 16 vCPU-minutes."]}}